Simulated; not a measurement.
{"formula": "Ba2CuCr2F14", "space_group": "C2/c", "property": "effective masses", "method": {"name": "r²SCAN+U without spin–orbit coupling or phonons, as the bare bands' conductivity masses, averaged over each edge's carriers at 300 K", "program": "The DFT code and BoltzTraP2 26.3.1"}, "notes": ["A carrier's mass is the harmonic mean over directions.", "The distance to the next band is the least at one k-point, among the states within 0.1 eV of the edge.", "A density-of-states mass is that of one band with both spins which would hold as many carriers.", "The moments are held in their order, which a real crystal may have lost at 300 K. Another order, even of nearly the same energy, can halve or double a heavy mass.", "Values are capped at 50 mₑ. A heavier mass is only rough, and the interpolation's noise can make it far too light.", "These masses can depend strongly on the U, and with the same U two codes differed by a quarter in one of our tests. Real carriers in such a crystal may hop as small polarons, which are left out.", "Coordinates of k are in the reciprocal axes of the conventional cell.", "The remaining notes are on the crystal's structure and ground state.", "r²SCAN+U can choose the wrong magnetic order, or give one to a crystal that really has none."], "caution": "Some of these results are doubtful; see the notes after them.", "structure": {"cell": {"a": 13.954, "b": 5.148, "c": 14.953, "beta": 91.46}, "sites": [["Ba", "8f", 0.1801, 0.4573, 0.1224], ["Cu", "4a", 0, 0, 0], ["Cr", "8f", 0.1218, 0.4919, 0.3769], ["F", "8f", 0.0034, 0.4476, 0.8383], ["F", "8f", 0.0667, 0.0498, 0.106], ["F", "8f", 0.0753, 0.3176, 0.4801], ["F", "8f", 0.1434, 0.2036, 0.3152], ["F", "8f", 0.1227, 0.2105, 0.9461], ["F", "8f", 0.1789, 0.3232, 0.7853], ["F", "8f", 0.2431, 0.45, 0.4303]], "relaxed_in": "r²SCAN+U (U = 1 eV on Cr)", "starting_structure": "a calculated one from the Materials Project"}, "values": {"electron_mass_mₑ": 31, "electron_masses_by_direction_mₑ": {"normal to the ab plane": 19, "along a": 34, "along b": "over 50"}, "electron_density_of_states_mass_mₑ": 11, "effective_density_of_conduction_states_at_300_K_per_cm3": 9.2e+20, "conduction_bottom_at": "near k = (1, 0.29, 0)", "distance_to_the_next_conduction_band_of_its_spin_eV": 0.0, "distance_to_the_conduction_bottom_of_the_other_spin_eV": 2.01, "hole_mass_mₑ": "over 50", "hole_masses_by_direction_mₑ": {"along b": "over 50", "along c": "over 50", "normal to the bc plane": "over 50"}, "hole_density_of_states_mass_mₑ": 13, "effective_density_of_valence_states_at_300_K_per_cm3": 1.1e+21, "valence_top_at": "Γ", "distance_to_the_next_valence_band_of_its_spin_eV": 0.0, "distance_to_the_valence_top_of_the_other_spin_eV": 0.59}, "ground_state": {"method": "r²SCAN+U", "program": "dft", "energy_above_hull_meV_per_atom": 41, "magnetic_order": "ferrimagnetic", "kind_of_order_is_decided_in_this_method": false}, "notes_on_the_results": {"notes": ["Electrons, whose edge lies at a point near k = (1, 0.29, 0): 18.7 mₑ normal to the ab plane, 34.4 along a and 78 along b, with a harmonic mean of 31.5. Their density-of-states mass, that of one band with both spins which would hold as many carriers as all their valleys do, is 11.0 mₑ. At the edge's own wavevector, the next band of its spin lies 0.06 eV higher. Among the states within 0.1 eV of the edge, that vertical distance falls to zero. The other spin's edge lies about 2.01 eV higher.", "Holes, whose edge lies at Γ: 75 mₑ along b, 85 along c and 150 normal to the bc plane, with a harmonic mean of 94. Their density-of-states mass, that of one band with both spins which would hold as many carriers as all their valleys do, is 12.6 mₑ. At the edge's own wavevector, the next band of its spin lies 0.02 eV lower. Among the states within 0.1 eV of the edge, that vertical distance falls to zero. The other spin's edge lies about 0.59 eV lower.", "The gap of these bands, 0.40 eV, is well under HSE06's, 2.09, but HSE06 can overstate the gaps of such compounds, so either may be the nearer.", "The real crystal may be a metal, without these band edges.", "The remaining notes are on the crystal's structure and ground state.", "The crystal's relaxation moved far from the starting structure.", "The magnetic order is undecided, since the lowest states are too close to rank with confidence.", "The crystal has moments on Cu, which has no U, and in our tests on such compounds the gap in r²SCAN+U was typically a third of HSE06's."], "on_the_method": {"known_error": "We have no test on magnets or on bands as narrow as its electrons' and holes', whose masses depend strongly on the functional and the U, and whose real carriers often hop as small polarons."}}, "run_times": {"this_property": ["r²SCAN+U single point with band energies, 5 runs (38 atoms, 80 k-points, spin-polarised): from 36 s (bands at 1 k-point) to 4.2 min (bands at 320 k-points) on 16 vCPUs (AMD EPYC), summing to 12 min.", "BoltzTraP2, band interpolation and Boltzmann transport (38 atoms, 6 bands, 115 irreducible k-points): 4 s on 4 vCPUs (AMD EPYC).", "Together these used 3.2 vCPU-hours."]}}